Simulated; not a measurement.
{"formula": "BaAsSe2F", "space_group": "P-1", "property": "band gap under pressure", "method": {"name": "r²SCAN+rVV10, from cells of slightly less and more volume with the shape and atoms relaxed, at 0 K", "program": "dft", "known_error": "In our tests of r²SCAN on nine mostly stiff crystals without moments, the gap's dE/d ln V was on average 1.0 eV from the measured one and its dE/dP 7 meV per GPa, though a soft crystal's error per GPa can be many times that."}, "notes": ["Its molecules, chains or layers are only weakly bound to one another, so the modulus, and any slope per GPa, is rough.", "The remaining notes are on the crystal's structure and ground state.", "The gap in r²SCAN+rVV10 is typically 20 to 30% too narrow, by our tests."], "caution": "Some of these results are doubtful; see the notes after them.", "values": {"gap_slope_with_pressure_meV_per_GPa": -134, "gap_slope_with_log_volume_eV": 3.02, "least_direct_gap_slope_with_log_volume_eV": null, "hydrostatic_bulk_modulus_GPa": 22.5}, "structure": {"cell": {"a": 6.133, "b": 6.32, "c": 13.485, "alpha": 85.13, "beta": 85.75, "gamma": 89.53}, "sites": [["Ba", "2i", 0.2286, 0.4753, 0.1121], ["Ba", "2i", 0.2719, 0.014, 0.8901], ["As", "2i", 0.2574, 0.6389, 0.6267], ["As", "2i", 0.2501, 0.9799, 0.3727], ["Se", "2i", 0.1415, 0.3481, 0.392], ["Se", "2i", 0.2118, 0.9585, 0.202], ["Se", "2i", 0.285, 0.5291, 0.7957], ["Se", "2i", 0.3445, 1.0137, 0.6264], ["F", "2i", -0.0002, 0.751, 0.0026], ["F", "2i", 0.4993, 0.2557, 0.9967]], "relaxed_in": "r²SCAN+rVV10", "starting_structure": "a guess, made by putting other elements into another crystal's structure, and relaxing or resizing it with learned potentials"}, "ground_state": {"method": "r²SCAN+rVV10", "program": "dft", "energy_above_hull_meV_per_atom": 0, "band_gap_eV": 1.63, "magnetic_order": "none"}, "notes_on_the_results": {"notes": ["With 2% less and more volume (steps of 0.02 in ln V), and the shape and atoms relaxed, the pressure changes by +0.50 and −0.40 GPa, which is a bulk modulus of 22.5 GPa. Each 1% of volume changes a by 0.18%, b by 0.22% and c by 0.55%, and the angles too.", "The r²SCAN+rVV10 gap changes by −57 meV when squeezed and by +64 meV when stretched, so dE/d ln V is 3.02 eV and dE/dP is −134.3 meV per GPa.", "The least direct gap changes by −48 meV when squeezed and by +61 meV when stretched. Those make no single slope. The squeezed side alone gives a dE/d ln V of 2.42 eV and the stretched side 3.06, and neither counts as a result."]}, "run_times": {"this_property": ["r²SCAN+rVV10 relaxation in a fixed cell, 11 runs (20 atoms, 90 k-points): from 25 s (1 step) to 3.1 min (6 steps) on 16 vCPUs, summing to 14 min.", "r²SCAN+rVV10 single point with band energies, 3 runs (20 atoms): from 19 s (18 k-points, bands at 65 k-points) to 26 s (24 k-points, bands at 64 k-points) on 16 vCPUs (AMD EPYC), summing to 68 s.", "Together these used 4.0 vCPU-hours."]}}